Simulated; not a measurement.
{"formula": "C11H11BrO2S", "space_group": "Cc", "property": "relaxed structure and formation energy", "method": {"name": "r²SCAN+rVV10", "program": "dft", "known_error": "On molecular and organic crystals with hydrogen in our tests, none with a Hubbard U, it put 14 formation energies 0.1 eV per atom below their measured enthalpies, and made volumes 5% too small, on average. Its competing phases and elements may have used any of our builds. Put on one zero, their energies agreed within 0.13 meV per atom in nine of ten, but about one magnetic run in fifty ended in another state."}, "notes": ["The hull is built from a list of measured and predicted phases of these elements, in the same method. Most of those were relaxed by a learned potential and then loosely by DFT, which in a few left the potential's cell as it was.", "The formation energy leaves out zero-point energy, which matters with so much hydrogen.", "The cohesive energy is relative to free atoms, and not to free molecules.", "An organic compound can lie far above the hull and still keep, since its bonds change only over high barriers.", "The groups are judged by their atoms' distances, and leave out bonds to metals.", "A label such as C1 counts that element's sites, in the structure's order.", "The formation energy is relative to graphite, H₂ molecules, O₂ molecules, orthorhombic S₈ and solid Br₂.", "Our list of phases has no other structure of this formula, so none was compared.", "In a crystal of molecules, the gap in r²SCAN+rVV10 was typically 35 to 45% narrower than by G₀W₀ in our tests."], "values": {"formation_energy_eV_per_atom": -0.142, "energy_above_hull_meV_per_atom": 218, "cohesive_energy_eV_per_atom": 4.79, "band_gap_eV": 3.66, "gap_is_direct": false, "least_direct_gap_eV": 3.68, "density_g_per_cm3": 1.76, "volume_Å3_per_atom": 10.41, "magnetic_order": "none", "covalent_groups_of_non_metals_per_formula_unit": {"C11H11BrO2S": 1}, "dimensions_of_bonding": 0, "is_polar": true, "nearest_neighbours_Å": {"C–H": 1.08, "C–C": 1.37, "C–O": 1.37, "O–S": 1.51, "C–Br": 1.91}, "neighbours": {"C1 and C9": "3 C at 1.38 to 1.49 Å", "C2": "2 C at 1.39 and 1.40 Å (124° apart) and 1 Br at 1.91 Å", "C3 and C5": "3 H at 1.09 Å and 1 C at 1.47 to 1.49 Å", "C4 and C11": "1 H at 1.08 Å and 2 C at 1.39 to 1.40 Å (C–C–C 116 to 121°)", "C6": "3 H at 1.09 Å and 1 S at 1.80 Å", "C7 and C10": "2 C at 1.37 to 1.47 Å and 1 O at 1.37 Å", "C8": "2 C at 1.37 and 1.44 Å (107° apart) and 1 S at 1.76 Å", "H1, H2, H3, H4, H5, H6, H7, H8, H9, H10 and H11": "1 C at 1.08 to 1.09 Å", "O1": "1 S at 1.51 Å", "O2": "2 C at 1.37 Å (107° apart)", "S": "1 O at 1.51 Å and 2 C at 1.76 and 1.80 Å", "Br": "1 C at 1.91 Å"}, "lowest_mixture_of_other_formulas": [{"formula": "C", "share_of_atoms": 0.365}, {"formula": "CH4", "space_group": "I-43m", "share_of_atoms": 0.288, "formation_energy_eV_per_atom": -0.258, "structure_is_from": "the Materials Project"}, {"formula": "(H3O)Br·2H2O", "space_group": "Cc", "share_of_atoms": 0.211, "formation_energy_eV_per_atom": -0.978, "structure_is_from": "the Materials Project"}, {"formula": "(H3O)Br", "space_group": "R3m", "share_of_atoms": 0.096, "formation_energy_eV_per_atom": -0.827, "structure_is_from": "the Materials Project"}, {"formula": "S", "share_of_atoms": 0.038}], "energy_above_that_mixture_meV_per_atom": 218}, "structure": {"cell": {"a": 16.711, "b": 5.011, "c": 13.472, "beta": 106.38}, "sites": [["C", "4a", 0, 0.0305, 0], ["C", "4a", 0.0091, 0.3447, 0.8663], ["C", "4a", 0.0349, 0.1014, 0.6024], ["C", "4a", 0.0429, 0.2291, 0.9634], ["C", "4a", 0.2356, 0.0774, 0.8751], ["C", "4a", 0.2944, 0.3472, 0.5954], ["C", "4a", 0.3022, 0.2631, 0.8695], ["C", "4a", 0.3103, 0.4391, 0.7955], ["C", "4a", 0.389, 0.4264, 0.3355], ["C", "4a", 0.4236, 0.4605, 0.9331], ["C", "4a", 0.4323, 0.2258, 0.3002], ["H", "4a", 0.0317, 0.3185, 0.5948], ["H", "4a", 0.0997, 0.0423, 0.6358], ["H", "4a", 0.1039, 0.2883, 0.0113], ["H", "4a", 0.1807, 0.1109, 0.8101], ["H", "4a", 0.2194, 0.1046, 0.9477], ["H", "4a", 0.2558, 0.1289, 0.3717], ["H", "4a", 0.2585, 0.3885, 0.5158], ["H", "4a", 0.298, 0.1326, 0.6094], ["H", "4a", 0.3556, 0.4408, 0.6127], ["H", "4a", 0.4074, 0.1308, 0.2258], ["H", "4a", 0.4998, 0.4534, 0.1567], ["O", "4a", 0.2317, 0.2158, 0.1546], ["O", "4a", 0.3711, 0.2702, 0.9532], ["S", "4a", 0.2357, 0.4888, 0.6758], ["Br", "4a", 0.0732, 0.3901, 0.3219]], "relaxed_in": "r²SCAN+rVV10", "before_relaxation": {"source": "a measured one from the Crystallography Open Database", "space_group": "Cc", "cell": {"a": 16.929, "b": 5.1, "c": 13.8, "beta": 106.96}, "sites": [["C", "4a", 0, 0.0336, 0], ["C", "4a", 0.0081, 0.3416, 0.8697], ["C", "4a", 0.0343, 0.0936, 0.6013], ["C", "4a", 0.0422, 0.2289, 0.9638], ["C", "4a", 0.2382, 0.0806, 0.8762], ["C", "4a", 0.2938, 0.3399, 0.6022], ["C", "4a", 0.304, 0.2678, 0.8709], ["C", "4a", 0.3118, 0.4374, 0.7987], ["C", "4a", 0.3897, 0.4283, 0.3378], ["C", "4a", 0.424, 0.4648, 0.9332], ["C", "4a", 0.4323, 0.2306, 0.3028], ["H", "4a", 0.0412, 0.278, 0.5924], ["H", "4a", 0.0869, 0.0168, 0.6354], ["H", "4a", 0.0938, 0.2837, 0.0036], ["H", "4a", 0.193, 0.0927, 0.8152], ["H", "4a", 0.2192, 0.1227, 0.9334], ["H", "4a", 0.2599, 0.0946, 0.3834], ["H", "4a", 0.2642, 0.3659, 0.5322], ["H", "4a", 0.3006, 0.1555, 0.6161], ["H", "4a", 0.3471, 0.4216, 0.6168], ["H", "4a", 0.4114, 0.1533, 0.2394], ["H", "4a", 0.497, 0.4324, 0.1411], ["O", "4a", 0.2328, 0.2276, 0.1582], ["O", "4a", 0.3721, 0.277, 0.9538], ["S", "4a", 0.237, 0.4834, 0.6801], ["Br", "4a", 0.071, 0.3973, 0.3254]]}}, "measured": ["Measured at 173 K: a = 16.929 Å, b = 5.100 Å, c = 13.800 Å and β = 106.96° (Seo et al., Acta Crystallographica E, 2009; COD 2223101). The relaxed volume is 5.0% smaller. In the measured cell, the relaxed fractional coordinates put every atom but H within 0.08 Å of its measured place, and every H within 0.28 Å. A measured place of H is often rough, above all where it was found with X-rays, which hardly see H and put it too near the atom that it is bonded to."], "notes_on_the_results": {"notes": ["DFT reaches this structure both by itself and after a learned potential has taken the relaxation's first steps. No distortion of lower symmetry was looked for, except any that an order of spins or orbitals brings, so the crystal may be unstable against one.", "Its volume ends 5% smaller than in the measured structure from which it began. The calculation leaves out thermal and zero-point expansion.", "The strongest bonds, judged by their lengths, form separate C₁₁H₁₁O₂SBr groups, and the shortest contact between those is H–O at 2.24 Å. Between atoms other than H it is C–O at 3.19 Å.", "No moments survive from a start with parallel spins.", "The band gap is indirect, from the zone-boundary point k = (0.5, 0.5, −0.5) to the zone-boundary point k = (0.5, 0.5, 0). At their nearest, the two edges' k-points lie 0.24 Å⁻¹ apart. The least direct gap lies at the zone-boundary point k = (0.5, 0.5, 0). Here k is in the reciprocal axes of the conventional cell."]}, "run_times": {"relaxation_and_ground_state": ["The learned potential PET-MAD, first guess at the structure, which DFT may not use (52 atoms): 53 s on 4 vCPUs (AMD EPYC).", "r²SCAN+rVV10 single point, 2 runs (52 atoms, 25 k-points, spin-polarised): 31 to 40 s each on 16 vCPUs (Intel Xeon).", "r²SCAN+rVV10 relaxation, 4 runs (52 atoms): from 20 s (25 k-points, 2 steps) to 78 s (25 k-points, 15 steps) on 16 vCPUs (Intel Xeon), summing to 3.1 min.", "r²SCAN+rVV10 single point with band energies, 3 runs (52 atoms, 25 k-points): from 14 s (bands at 15 k-points) to 42 s (bands at 64 k-points) on 16 vCPUs (Intel Xeon), summing to 90 s.", "Together these used 96 vCPU-minutes."]}}